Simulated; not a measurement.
{"formula": "LaNi2Zn9", "space_group": "I4_1/amd", "property": "optical response and colour of a metal", "method": {"name": "r²SCAN", "program": "dft", "known_error": "In our tests on 21 metals, its reflectance near 633 nm missed the measured one by 4 percentage points in the median, but by 19 to 28 in copper, TiN and AuAl₂, and in an earlier test by 38 in VN."}, "notes": ["The spectrum is that of independent particles, without local fields or spin–orbit coupling. The free electrons' damping isn't calculated, but taken as 0.1 eV. The transitions between bands are smeared by 0.1 eV, and their lifetimes, which would smooth peaks and dips, are left out.", "A reflectance is a flat surface's at normal incidence, and the colour is that of its mirror reflection in daylight. They and ε are means over polarisations. The film is free-standing and has that mean ε, and the sunlight is AM1.5G. The sphere is far smaller than the wavelength, and a value for a range is a mean over photon energy.", "r²SCAN misplaces the f levels of La, so the transitions from or to them are unreliable.", "The lowest plasmon is taken as the first energy at which ε₁ rises through zero with an ε₂ under 2, or under 5 if that zero is sharp. The strongest peak of energy loss can lie far higher. Over 8 eV ε₁ often grazes zero, so the plasmon can be many eV wide, and another zero could have counted. Its energy hasn't been tested against measurement."], "values": {"unscreened_plasma_energy_of_free_electrons_eV": 3.12, "least_unscreened_plasma_energy_over_polarisations_eV": 2.98, "polarisation_of_plasmon_and_onset": "none, as they are those of the mean ε", "lowest_plasmon_eV": 12.54, "interband_onset_eV": null, "reflectance_percent": {"450 nm": 60, "550 nm": 62, "633 nm": 60, "650 nm": 60}, "permittivity_at_633_nm": {"ε1": -4.4, "ε2": 24}, "interband_ε2": {"0.5 eV": 107, "0.75 eV": 56, "1 eV": 40, "1.25 eV": 36, "1.5 eV": 30, "2 eV": 24, "3 eV": 13, "5 eV": 6.8}, "plasmonic_quality_−ε1/ε2_at_633_nm": 0.18, "colour_CIELAB": {"L*": 83, "a*": -3, "b*": 2, "C*": 4}, "sunlight_absorbed_by_an_opaque_piece_percent": 35, "daylight_through_a_10_nm_film_percent": 18, "width_of_hyperbolic_range_eV": 0.0, "absorption_of_a_small_sphere_in_water_um2_per_um3": {"400 to 700 nm": 15, "700 to 1350 nm": 4.5}, "mean_interband_ε2_from_800_to_2500_nm": 48}, "structure": {"origin_choice": 2, "cell": {"a": 10.347, "c": 6.727}, "sites": [["La", "4a", 0, 0.75, 0.125], ["Ni", "8d", 0, 0, 0.5], ["Zn", "4b", 0, 0.25, 0.375], ["Zn", "32i", 0.1231, 0.0456, 0.1917]], "relaxed_in": "r²SCAN", "starting_structure": "a calculated one from the Alexandria database"}, "ground_state": {"method": "r²SCAN", "program": "dft", "energy_above_hull_meV_per_atom": 0, "magnetic_order": "none"}, "notes_on_the_results": {"notes": ["The free electrons' plasma energy is 3.12 eV (3.2 across c and 3.0 along c). With the transitions between bands, the lowest plasmon lies at 12.54 eV, where the mean ε₁ rises through zero and ε₂, with the free electrons' part, is 0.92.", "The mean ε₂ of the transitions between bands is already over 1 at 0.3 eV, the lowest energy that is looked at, so no onset is given. A clear window, in which it stays under 1 just above the plasmon, is looked for only where the plasmon lies under 5 eV.", "At 633 nm, by axis, ε is −0.40 + 23i across c and −12 + 26i along c. Depending on the polarisation, it reflects 56% across c and 68% along c, a contrast of 12 points.", "The absorption of a small sphere of it in water has no strong, clear peak between 0.5 and 5 eV, but rises to 79 μm² per μm³ by 5 eV. The sphere's plasmon needs ε₁ near −3.5 and a small ε₂.", "From 0.82 eV to 1.40 eV, ε₁ is negative for one polarisation and positive for another. But to count as hyperbolic it has to be larger in size than ε₂ in both, and no such range is 0.05 eV wide. Within that stretch it comes nearest at 1.16 eV, where ε is −14 + 34i across c and 5.4 + 44i along c."]}, "run_times": {"this_property": ["r²SCAN single point with independent-particle optics (24 atoms, 180 k-points, 90-point k-mesh for the optics, 311 bands, k·p interpolation between the k-points): 73 s on 16 vCPUs (AMD EPYC)."]}}